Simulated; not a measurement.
{"formula": "Ba2CuAgAu6", "space_group": "C2/m", "property": "plasma frequency and Fermi velocity", "method": {"name": "r²SCAN", "program": "The DFT code and BoltzTraP2 26.3.1", "known_error": "In our tests on 28 metals, its plasma frequencies missed the measured ones by 13% in the median and were mostly too high, most of all in the magnets Fe and FeSn, at 1.7 and 2.6 times the measured."}, "notes": ["BoltzTraP2 interpolated the bands from 632 irreducible k-points. The sums over the Fermi surface are at 300 K, without spin–orbit coupling. The plasma frequency is Drude's, unscreened. All electrons are taken to have one mean free path λ, which isn't calculated. Correlations that make electrons heavier are left out."], "structure": {"cell": {"a": 12.82, "b": 5.603, "c": 9.073, "beta": 131.24}, "sites": [["Ba", "4i", 0.2429, 0, 0.6961], ["Cu", "2a", 0, 0, 0], ["Ag", "2d", 0, 0.5, 0.5], ["Au", "4i", 0.2474, 0, 0.1082], ["Au", "8j", 0.0142, 0.2492, 0.7751]], "relaxed_in": "r²SCAN", "starting_structure": "a calculated one from the Alexandria database"}, "values": {"plasma_frequency_eV": 2.94, "rms_fermi_velocity_1e5_m_per_s": 4.99, "resistivity_times_mean_free_path_1e-16_ohm_m2": 32.0, "lowest_plasma_frequency_eV": 2.03, "highest_plasma_frequency_eV": 3.88, "resistivity_times_mean_free_path_along_best_axis_1e-16_ohm_m2": 20.5, "resistivity_times_mean_free_path_along_worst_axis_1e-16_ohm_m2": 57.4}, "ground_state": {"method": "r²SCAN", "program": "dft", "energy_above_hull_meV_per_atom": 73, "magnetic_order": "none"}, "notes_on_the_results": {"notes": ["The plasma frequency is 3.88 eV along b, 2.60 at 11° from c and 2.03 at 11° from the normal to the bc plane, with a root mean square of 2.94. On their own k-mesh, these sums have 0.33 states per eV and atom at the Fermi level.", "The resistivity times λ is 20.5 × 10⁻¹⁶ Ω m² along b, 36.5 at 11° from c and 57.4 at 11° from the normal to the bc plane, with a harmonic mean of 32.0."]}, "run_times": {"this_property": ["r²SCAN single point with band energies, 5 runs (10 atoms, 180 k-points): from 12 s (bands at 94 k-points) to 30 s (bands at 632 k-points) on 16 vCPUs (AMD EPYC), summing to 1.9 min.", "BoltzTraP2, band interpolation and Boltzmann transport, 3 runs (10 atoms, 4 bands): from 3 s (94 irreducible k-points) to 6 s (632 irreducible k-points) on 4 vCPUs (Intel Xeon), summing to 12 s.", "Together these used 30 vCPU-minutes."]}}